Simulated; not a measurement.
{"formula": "ZnCr2Se2S2", "space_group": "F-43m", "property": "band gap", "method": {"name": "HSE06, without phonons or spin–orbit coupling", "program": "dft", "known_error": "In our tests on 44 magnetic insulators of 3d metals, HSE06 missed the measured gap, mostly an edge of absorption, by 0.7 eV on average, and was usually too wide."}, "notes": ["Whether the gap is direct is judged in the zone of the magnetic cell, which is twice as large as the crystal's primitive cell and folds its bands.", "HSE06 can open a false gap in a magnetic chalcogenide, pnictide or intermetallic compound of V, Cr, Fe, Co or Ni that is really a metal, or make a real gap far too wide: in one of our tests three times the measured one.", "The remaining notes are on the crystal's structure and ground state.", "r²SCAN can choose the wrong magnetic order, or give one to a crystal that really has none."], "caution": "The crystal's structure or ground state is in some doubt; see the notes after the results.", "values": {"band_gap_eV": 1.93, "gap_type": "indirect", "least_direct_gap_eV": 2.08}, "structure": {"cell": {"a": 10.255}, "sites": [["Zn", "4a", 0, 0, 0], ["Zn", "4c", 0.25, 0.25, 0.25], ["Cr", "16e", 0.6199, 0.6199, 0.6199], ["Se", "16e", 0.8652, 0.8652, 0.8652], ["S", "16e", 0.3839, 0.3839, 0.3839]], "relaxed_in": "r²SCAN", "starting_structure": "a calculated one from the Materials Project"}, "ground_state": {"method": "r²SCAN", "program": "dft", "energy_above_hull_meV_per_atom": 11, "band_gap_eV": 1.35, "magnetic_order": "antiferromagnetic"}, "notes_on_the_results": {"notes": ["The remaining notes are on the crystal's structure and ground state.", "In its magnetic order, a distortion strains the crystal by up to 0.3% and shifts atoms by up to 0.01 Å, which is averaged out in the structure that is given."]}, "run_times": {"this_property": ["HSE06 single point with band energies (28 atoms, 18 k-points, bands at 4 k-points, spin-polarised): 62 s on 32 vCPUs (AMD EPYC)."]}}